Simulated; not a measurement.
{"material": "amorphous Ga₉₄Hf₆ oxide", "family": "amorphous oxide semiconductors", "design": {"base": "Ga", "second": "Hf", "second_percent": 6, "third": null, "third_percent": 0, "fourth": null, "fourth_percent": 0}, "nominal_atomic_percent": {"Ga": 37.15, "Hf": 2.37, "O": 60.47}, "method": "One cell of this glass, which learned potentials quenched from the melt and DFT then relaxed. One cell's values scatter about the glass's. Springs kept the hot anions from pairing. So fast a quench leaves more disorder than a real glass has, and the composition may really crystallise or unmix. VASP then calculated the cells in r²SCAN+rVV10 at one k-point, without spin. A cell counts as relaxed if no force is over 0.15 eV/Å. A learned potential proposes how the ions follow a strain or a field, and directions in which it slides are pinned. That can leave one cell's modulus a fifth too high. The moduli are Voigt's averages, an upper bound. Neighbours are counted within 1.32 times the cation's usual distance to its three nearest anions, and their means are over the cations. The mean bond length averages each kind of bond's median. The formation energy is from the elements' crystals and molecules, whose runs had their own cutoff and k-meshes, with no correction. The electrons' responses are plain r²SCAN's. The spectrum is of independent electrons on a finer mesh, with the empty bands raised by HSE06's shift. Tauc's line is fitted where α is 30,000 to 200,000 per cm, and no gap is given where it ends well below the cells' lowest transitions. The index is at 633 nm, from ε∞ in a finite field, with that spectrum's dispersion.", "check_against_measurements": {"summary": "Against measurements on dense films and bulk glasses of oxides and oxynitrides, this method's mean error, and its root-mean-square error in a change, were: density 1% low and 5% (45 cases); Young's modulus 18% low and 21% (29 cases); index 1% high and 3% (34 cases); dielectric constant κ 3% low and 37% (76 cases); Tauc gap 13% low and 23% (31 cases, and 1 with no value). Over amorphous materials of all sorts, they were 1% high and 2% for 50 bond lengths, and 1% high and 13% for 53 coordination numbers. No formation energy or thermal conductivity was compared.", "properties": {"density": {"bar": "met", "least_change_taken_as_resolved": "12%"}, "Young's modulus": {"bar": "missed, with an error in a change of 21% (23% among films), against a bar of 11% and 64% for predicting no change", "least_change_taken_as_resolved": "26%"}, "refractive index": {"bar": "missed, with an error in a change of 4.1% among films, against a bar of 3.5% and 19% for predicting no change", "least_change_taken_as_resolved": "7%"}, "dielectric constant κ": {"bar": "missed, with an error in a change of 37% (45% among films), against a bar of 15% and 90% for predicting no change", "least_change_taken_as_resolved": "57%"}, "mean bond length": {"bar": "missed, with an error in a change of 2.7% among films, against a bar of 2% and 22% for predicting no change", "least_change_taken_as_resolved": "4%"}, "mean coordination number": {"bar": "missed, with an error in a change of 13% (15% among films), against a bar of 10% and 69% for predicting no change", "least_change_taken_as_resolved": "17%"}}}, "atoms_in_the_cell": {"Ga": 36, "Hf": 3, "O": 60}, "density_g_per_cm3": 5.787, "youngs_modulus_gpa": 126.567, "mean_coordination": 4.795, "mean_bond_length_angstrom": 1.925, "formation_energy_ev_per_atom": -2.17, "bulk_modulus_gpa": 116.631, "shear_modulus_gpa": 47.974, "failures": [], "structure_from_the_learned_potential": {"cubic_cell_side_angstrom": 10.499, "positions_angstrom": {"Ga": [[1.006, 2.011, 7.021], [8.582, 3.045, 6.893], [5.618, 0.517, 5.916], [3.45, 10.074, 3.599], [5.26, 6.221, 4.224], [3.982, 3.337, 6.184], [6.411, 3.483, 4.465], [3.737, 8.48, 9.375], [6.34, 0.977, 2.577], [0.018, 1.229, 1.308], [8.677, 8.292, 9.774], [9.066, 9.447, 2.71], [8.425, 6.396, 3.982], [9.195, 1.528, 4.186], [9.306, 5.961, 0.955], [0.074, 3.444, 9.771], [1.617, 5.324, 7.879], [3.829, 1.511, 8.923], [1.447, 2.257, 4.108], [3.272, 4.269, 3.337], [7.626, 9.217, 4.979], [3.18, 1.352, 1.454], [2.38, 4.971, 0.622], [6.254, 7.325, 7.18], [5.32, 3.285, 1.0], [3.19, 7.202, 6.069], [2.948, 10.29, 6.878], [7.81, 1.858, 9.969], [9.221, 6.562, 6.881], [6.044, 9.854, 9.506], [4.47, 4.822, 8.811], [0.976, 8.577, 8.081], [6.21, 7.339, 0.962], [0.751, 9.377, 4.778], [8.736, 0.044, 7.679], [3.644, 7.162, 2.023]], "Hf": [[0.992, 6.327, 3.709], [1.13, 8.798, 1.166], [7.481, 5.063, 9.102]], "O": [[9.363, 4.797, 10.028], [7.473, 6.085, 0.551], [2.862, 8.807, 2.334], [9.892, 9.956, 1.143], [2.153, 1.01, 8.185], [5.749, 4.419, 10.112], [8.042, 2.721, 5.117], [0.236, 8.37, 3.08], [1.735, 0.224, 3.966], [2.811, 5.482, 9.377], [5.53, 2.359, 5.712], [6.327, 10.397, 4.26], [2.969, 8.392, 7.565], [5.525, 8.404, 8.459], [1.735, 7.733, 5.071], [8.192, 0.708, 2.68], [6.446, 1.712, 0.645], [5.01, 7.305, 5.705], [3.862, 2.374, 0.1], [1.507, 4.414, 3.933], [9.968, 7.567, 0.373], [5.453, 7.204, 2.63], [1.047, 9.831, 6.606], [7.34, 10.235, 6.544], [9.606, 1.999, 10.401], [9.413, 10.06, 4.631], [6.005, 2.864, 2.773], [3.978, 9.999, 5.346], [6.94, 5.338, 4.249], [3.309, 6.287, 3.686], [9.895, 6.373, 5.118], [2.916, 2.455, 2.944], [7.934, 8.132, 3.38], [1.681, 0.417, 1.004], [4.662, 0.496, 7.548], [9.649, 5.732, 2.696], [1.783, 6.524, 1.567], [8.1, 7.011, 8.509], [4.614, 4.396, 4.685], [5.85, 5.635, 7.871], [1.853, 8.556, 9.777], [7.723, 7.571, 6.018], [9.615, 1.641, 7.607], [4.541, 0.393, 2.333], [0.07, 2.144, 5.388], [0.778, 3.675, 8.06], [1.251, 3.589, 0.618], [9.707, 9.211, 8.499], [7.57, 0.257, 9.117], [4.297, 10.225, 9.959], [10.436, 2.084, 2.888], [0.439, 6.775, 7.739], [3.953, 4.666, 1.618], [2.497, 2.367, 5.797], [4.067, 3.231, 8.023], [4.433, 7.36, 0.262], [2.965, 5.447, 6.669], [7.12, 8.813, 0.261], [8.588, 4.851, 7.218], [7.563, 3.055, 8.578]]}}, "structure_relaxed_by_dft": {"cubic_cell_side_angstrom": 10.475, "positions_angstrom": {"Ga": [[0.999, 1.98, 7.003], [8.582, 3.043, 6.862], [5.606, 0.522, 5.905], [3.437, 10.044, 3.585], [5.264, 6.216, 4.233], [3.958, 3.357, 6.181], [6.394, 3.474, 4.458], [3.734, 8.456, 9.361], [6.325, 0.962, 2.551], [0.007, 1.221, 1.297], [8.66, 8.31, 9.775], [9.034, 9.413, 2.68], [8.42, 6.379, 3.976], [9.168, 1.526, 4.164], [9.305, 5.932, 0.951], [0.075, 3.416, 9.723], [1.616, 5.31, 7.853], [3.817, 1.519, 8.913], [1.438, 2.281, 4.099], [3.271, 4.262, 3.337], [7.596, 9.193, 4.951], [3.169, 1.337, 1.438], [2.36, 4.941, 0.619], [6.267, 7.335, 7.19], [5.307, 3.281, 1.006], [3.197, 7.193, 6.042], [2.951, 10.277, 6.866], [7.781, 1.851, 9.933], [9.212, 6.56, 6.874], [6.018, 9.862, 9.53], [4.461, 4.83, 8.799], [0.986, 8.566, 8.059], [6.204, 7.317, 0.976], [0.742, 9.363, 4.758], [8.721, 0.035, 7.646], [3.634, 7.12, 2.019]], "Hf": [[0.998, 6.31, 3.708], [1.124, 8.769, 1.156], [7.469, 5.055, 9.083]], "O": [[9.358, 4.785, 9.983], [7.468, 6.063, 0.557], [2.844, 8.771, 2.324], [9.852, 9.92, 1.099], [2.14, 1.0, 8.191], [5.747, 4.415, 10.098], [8.013, 2.704, 5.096], [0.227, 8.35, 3.07], [1.723, 0.239, 3.944], [2.789, 5.486, 9.357], [5.508, 2.362, 5.714], [6.31, 10.381, 4.228], [2.964, 8.376, 7.544], [5.516, 8.404, 8.47], [1.726, 7.728, 5.064], [8.182, 0.706, 2.648], [6.404, 1.669, 0.624], [5.022, 7.311, 5.708], [3.843, 2.399, 0.107], [1.502, 4.382, 3.948], [9.96, 7.542, 0.369], [5.439, 7.195, 2.643], [1.035, 9.837, 6.587], [7.303, 10.199, 6.528], [9.569, 1.993, 10.372], [9.376, 10.035, 4.619], [6.005, 2.857, 2.755], [3.975, 9.972, 5.332], [6.939, 5.32, 4.241], [3.286, 6.279, 3.709], [9.896, 6.355, 5.114], [2.927, 2.448, 2.934], [7.903, 8.097, 3.352], [1.666, 0.4, 0.996], [4.662, 0.495, 7.551], [9.649, 5.704, 2.696], [1.76, 6.493, 1.572], [8.068, 7.019, 8.493], [4.617, 4.396, 4.674], [5.84, 5.632, 7.85], [1.854, 8.525, 9.759], [7.726, 7.558, 5.992], [9.598, 1.634, 7.609], [4.531, 0.377, 2.314], [0.045, 2.161, 5.384], [0.78, 3.659, 8.015], [1.249, 3.54, 0.608], [9.696, 9.182, 8.471], [7.57, 0.232, 9.1], [4.258, 10.218, 9.964], [10.41, 2.097, 2.871], [0.448, 6.763, 7.721], [3.944, 4.685, 1.62], [2.498, 2.332, 5.791], [4.049, 3.231, 8.022], [4.428, 7.325, 0.264], [2.978, 5.421, 6.642], [7.104, 8.809, 0.303], [8.562, 4.852, 7.2], [7.534, 3.051, 8.544]]}}, "run_times": ["melt and quench on the learned potential PET-MAD-S 1.6 (with VASP's single points, to correct its pressure), 6 runs (99 to 101 atoms): 1,739 to 3,180 s each on 16 vCPUs (AMD EPYC, Intel Xeon).", "r²SCAN+rVV10 relaxation in VASP, 6 runs (99 to 101 atoms): 414 to 903 s each on 16 vCPUs (AMD EPYC, Intel Xeon).", "r²SCAN response to a field in VASP, 4 runs (99 to 101 atoms): 996 to 3,057 s each on 16 vCPUs (AMD EPYC, Intel Xeon).", "r²SCAN+rVV10 force constants in VASP, 4 runs (99 to 101 atoms): 916 to 1,339 s each on 16 vCPUs (AMD EPYC).", "r²SCAN+rVV10 elastic constants in VASP, 6 runs (99 to 101 atoms): 1,552 to 2,649 s each on 16 vCPUs (AMD EPYC, Intel Xeon).", "HSE06 levels in VASP, 4 runs (99 to 101 atoms): 259 to 404 s each on 16 vCPUs (AMD EPYC).", "r²SCAN optical spectrum in VASP, 4 runs (99 to 101 atoms): 1,370 to 2,940 s each on 16 vCPUs (AMD EPYC)."]}